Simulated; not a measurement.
{"formula": "BaCdZn2F8", "space_group": "P-1", "property": "band gap", "method": {"name": "HSE06, without phonons or spin–orbit coupling, but for the values that name the coupling", "program": "dft"}, "notes": ["Coordinates of k are in the reciprocal axes of the conventional cell."], "values": {"band_gap_eV": 6.1, "gap_type": "indirect", "valence_top_at": "zone-boundary point k = (0.5, 0, −0.5)", "conduction_bottom_at": "Γ", "least_direct_gap_eV": 6.35, "least_direct_gap_at": "Γ", "band_gap_with_spin_orbit_eV": 6.09}, "structure": {"cell": {"a": 4.134, "b": 5.243, "c": 8.276, "alpha": 95.45, "beta": 90.24, "gamma": 98.56}, "sites": [["Ba", "1a", 0, 0, 0], ["Cd", "1b", 0, 0, 0.5], ["Zn", "2i", 0.4324, 0.5541, 0.6888], ["F", "2i", 0.0846, 0.2846, 0.3089], ["F", "2i", 0.1384, 0.2451, 0.7356], ["F", "2i", 0.4183, 0.7357, 0.4886], ["F", "2i", 0.4402, 0.7226, 0.9081]], "relaxed_in": "r²SCAN", "starting_structure": "a calculated one from the Alexandria database"}, "ground_state": {"method": "r²SCAN", "program": "dft", "energy_above_hull_meV_per_atom": 83, "band_gap_eV": 4.49, "magnetic_order": "none"}, "notes_on_the_results": {"notes": ["The gap with spin–orbit coupling is HSE06's, less the 0.01 eV that the coupling takes from the gap in r²SCAN on this structure."], "on_the_method": {"known_error": "In our tests on 19 halides to which it gave over 6 eV, HSE06 was 2 eV narrower than the measured gap on average."}}, "run_times": {"this_property": ["HSE06 single point with band energies (12 atoms, 30 k-points, bands at 7 k-points): 22 s on 16 vCPUs (Intel Xeon).", "r²SCAN+SOC single point with band energies (12 atoms, 60 k-points, with a search for the band edges over many further k-points): 46 s on 16 vCPUs (Intel Xeon).", "Together these used 18 vCPU-minutes.", "Of these, the runs added for a study of the band edges with spin–orbit coupling (methods run: r²SCAN+SOC) used 12 vCPU-minutes.", "A calculation may also rest on runs that weren't added for it."]}}